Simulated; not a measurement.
{"film": "amorphous In–Ga–Zn oxide (In:Ga:Zn = 2:1:3)", "defect": "one H in an oxygen vacancy", "method": "Plane-wave PAW DFT in VASP 6.6.1, with the potentials In_d, Ga_d_GW, Zn, O and H, at 450 eV, in a periodic amorphous cell of about 72 metal atoms, made self-consistent at the one k-point (¼, ¼, ¼). Each run begins with a rough one in PBEsol, which in a charged cell gives a BRMIX warning, as it starts from neutral atoms. Every run is a single point at a structure that r²SCAN relaxed in our DFT code, in a cell that a learned potential had quenched. A defect's structure is a minimum from a search about one site. It needn't be the lowest there, nor its charge the stable one. The cell has one defect for about 100 O, and a uniform background cancels any charge. Its O are matched to the perfect film's by the least movement, which also names any vacant site, and a distance from the defect is from the nearest of that site and its H. r²SCAN and LAK are meta-GGAs, and HSE06 is a screened hybrid. A shift is a core electron's binding energy, as XPS sees it, less its element's mean in the perfect cell. An initial-state shift has no hole, and is that of the depth of r²SCAN's 1s level, for the metals too. A shift with the hole comes from the cost in total energy of taking an electron from one atom's O 1s, In 3d, Ga 2p or Zn 2p shell and out of the cell, while the valence electrons relax, without spin, and the atoms and the other core electrons are held. That cost less the 1s level's depth is set against its mean over eight O, or two atoms of that metal, drawn at random from the perfect cell, and the difference is added to the initial-state shift. A defect's cell is aligned with the perfect one on the levels of the half of the atoms that lie furthest from the defect. The atoms described are any hydroxyl's O, the nearest metal to any H on metal and, where electrons are trapped, the nearby metal or pair of metals whose spheres gain most s electrons in r²SCAN. Beside an H, those must also match the metals that hold the electrons in our DFT code. If that leaves no O or no metal, the most changed one is added, which is that within 4 Å whose 1s level the defect moves most, up or down. In, Ga and Zn count as bonded to O within 2.65, 2.35 and 2.5 Å, and to H within 2.45, 2.2 and 2.25, and H to O within 1.3.", "film's_making": "The film is modelled by 7 cubic, periodic and stoichiometric cells of 162 atoms, with no surface and no hydrogen of their own. A learned potential cooled each from a melt, at 10 K/ps from 1,900 to 700 K, at no pressure. 3 more of this film's cells were dropped for beginning to crystallise. r²SCAN relaxed the cells to zero pressure, though a cube keeps a shear stress of about 1 GPa, and aged them: it put a vacancy (neutral, and +2) or a proton at each O, or a hydride beside each metal atom, relaxed, undid that and relaxed again, and kept any form that was over 0.04 eV lower with no O–O or metal–metal bond. A wider search can still find lower ones. A sputtered or ALD film isn't made so, and its structure may differ.", "known_errors": "An initial-state shift can have the wrong sign beside a defect: in our first 450 or so defects, r²SCAN's hole added 0.4 to 1.0 eV at a hydroxyl, and took 0.3 to 1.0 eV from a metal with trapped electrons, 0.2 ± 0.1 from a hydride's metal and 0.1 ± 0.2 from an O beside a vacancy. Beside a charged defect that was alone, with no free carriers, the shifts would be roughly 0.2 eV higher for each positive charge and lower for each negative one, which can be 100% of them, and that isn't added. The few drawn atoms leave the zero of the shifts with a hole unsure by about 0.04 eV, or 8% of a shift of 0.5 eV. In five defects' cells, a cutoff of 600 eV or four k-points moved r²SCAN's shifts by at most 0.01 eV, or 2% of their mean size. Between gases, such shifts were within about 5% of those of PySCF with all electrons, though each metal had only two or three gases. No larger cell was tried, and no second code has repeated a film.", "lab_check": "Against hydroxyls' measured O 1s shifts in eight crystalline hydroxides and oxyhydroxides, r²SCAN's were 14% (0.16 eV) off on average, mostly too small, which passes our bar of 25%. LAK's and HSE06's were 12% off. In amorphous InGaZnO₄, ZnGa₂O₄ and ZnAl₂O₄, seven separations of O 1s from a metal's line, less the same in that metal's own oxide, were 92% (0.23 eV) off in r²SCAN, which misses that bar, though the sources themselves scatter by 0.1 to 0.3 eV. The shifts of metal–metal bonds in GaSe and InSe had the right sign and were 33% too small, but are too few for a test. No shift at a vacancy or a hydride was checked.", "series": "XPS shifts: single H atoms in oxygen vacancies in amorphous In–Ga–Zn oxide (In:Ga:Zn = 2:1:3)", "cell": {"name": "cell 7, site 72", "atoms_with_no_defect": "In24 Ga12 Zn36 O90", "side_Å": 12.76, "film's_density_g/cm³": 6.06}, "charge": "−1", "hydrogen_is": "H on metal", "metals_about_the_vacant_site_in_the_perfect_film": "InGaZn", "atoms_within_4_Å_of_the_defect_or_described_below,_by_their_numbers_in_this_cell,_xyz_in_Å": "the vacant site: 0.80 1.08 0.38; H 161: 0.00 0.00 0.00; Zn 45: 2.18 0.25 0.78; In 2: -1.70 -0.20 0.27; Ga 31: 1.24 1.81 -1.14; In 5: 0.46 1.51 2.64; O 135: 1.84 -1.61 0.25; O 89: 0.76 0.36 -2.37; O 147: -1.10 0.04 2.42; Zn 58: 1.80 -1.18 -1.61; O 141: -1.92 -1.11 -1.69; O 106: -0.24 3.45 1.60; O 81: -2.07 2.00 -0.10; O 143: 2.02 0.00 2.84; O 112: -1.66 -2.35 0.87; O 153: 0.08 3.11 -1.86; O 90: 2.32 2.79 2.51; Zn 47: -0.99 -2.75 -1.12; Zn 41: -1.00 0.00 -3.06; Zn 38: -0.99 3.69 -0.35; Ga 25: 1.50 4.16 1.49; O 78: 4.14 0.56 0.61; O 152: 2.73 2.14 -2.32; O 101: 0.58 -2.63 -2.23; O 130: 1.90 4.57 -0.20; In 20: -1.27 -2.12 2.87; Zn 52: 4.18 1.16 -1.35; O 131: -3.75 -0.08 0.92; Zn 67: -2.81 1.98 -1.93", "about_this_form": ["A wider search in r²SCAN has since found a lower form at this site and charge.", "In r²SCAN this form's highest filled level lies over the conduction edge or within 0.3 eV of it, so in a larger cell the band may take its electrons.", "Its H is bonded as at charge +1, and metals nearby trap the two further electrons. Except in Ga-rich films with no In, such forms nearly always lie over their site's form at +1 in HSE06, even with the Fermi level at the conduction edge."], "atoms": [{"line": "O 1s of atom 141", "is": "the most changed O within 4 Å", "neighbours_(and_how_many_O_each_metal_has)": "Zn at 1.90 Å (4 O), Zn at 1.97 Å (4 O), Zn at 1.99 Å (4 O), In at 2.17 Å (5 O)", "from_the_defect_Å": 2.78, "in_the_perfect_film": "Zn at 1.97 Å (4 O), Zn at 2.01 Å (4 O), Zn at 2.01 Å (4 O), In at 2.10 Å (5 O)", "moved_from_there_Å": 0.2, "initial-state_shift_in_r²SCAN_eV": -0.38, "of_which_the_change_from_the_perfect_film_eV": -0.44, "shift_with_the_hole_eV": {"r²SCAN": -0.44, "LAK": -0.48, "HSE06": -0.48}}, {"line": "In 3d of atom 2", "is": "the nearest metal to an H on metal", "neighbours": "O at 2.15, 2.17, 2.23, 2.24 and 2.26 Å; H at 1.74 Å; nearest metal Zn at 3.00 Å", "from_the_defect_Å": 1.74, "in_the_perfect_film": "O at 2.10, 2.11, 2.16, 2.17 and 2.19 Å; nearest metal Zn at 3.05 Å", "moved_from_there_Å": 0.07, "initial-state_shift_in_r²SCAN_eV": -0.68, "of_which_the_change_from_the_perfect_film_eV": -0.71, "shift_with_the_hole_eV": {"r²SCAN": -0.91, "LAK": -0.93, "HSE06": -0.96}}, {"line": "Ga 2p of atom 31", "is": "a metal with a share of the trapped electrons", "neighbours": "O at 1.88, 1.93 and 1.96 Å; nearest metal Zn at 2.65 Å", "from_the_defect_Å": 1.74, "in_the_perfect_film": "O at 1.82, 1.84, 1.84 and 1.90 Å; nearest metal Ga at 2.85 Å", "moved_from_there_Å": 0.31, "s_electrons_gained_in_r²SCAN": 0.1, "initial-state_shift_in_r²SCAN_eV": -0.1, "of_which_the_change_from_the_perfect_film_eV": 0.04, "shift_with_the_hole_eV": {"r²SCAN": -0.87, "LAK": -0.91, "HSE06": -0.96}}], "other_atoms_within_4_Å": {"columns": "the atom (and its neighbours), its distance from the defect in Å, its initial-state shift in r²SCAN, and the change in that from the perfect film, in eV", "rows": ["Zn 45 (3 O, was 4 O) 1.66 0.56 0.68", "In 5 (5 O, was 6 O) 2.33 0.48 0.41", "O 135 (GaZn2) 2.46 -0.44 -0.33", "O 89 (Ga2Zn2) 2.51 -0.23 -0.28", "O 147 (In4) 2.66 -0.15 -0.17", "Zn 58 (4 O) 2.69 -0.17 -0.26", "O 106 (InGaZn2) 2.86 0.51 0.18", "O 81 (In2Zn2) 2.88 -0.12 -0.28", "O 143 (In2Zn2) 2.96 0.27 0.11", "O 112 (In2Zn2) 3.00 -0.24 -0.20", "O 153 (InGaZn) 3.10 -0.59 -0.27", "O 90 (In2GaZn) 3.13 0.31 0.00", "Zn 47 (4 O) 3.13 0.14 -0.12", "Zn 41 (4 O) 3.22 -0.62 -0.18", "Zn 38 (4 O) 3.24 -0.14 -0.13", "Ga 25 (4 O) 3.34 -0.15 0.05", "O 78 (InZn3) 3.38 -0.05 -0.22", "O 152 (Ga2Zn2) 3.48 -0.73 -0.21", "O 101 (InZn3) 3.50 0.14 -0.03", "O 130 (GaZn2) 3.70 -0.28 -0.06", "In 20 (6 O) 3.79 0.02 -0.06", "Zn 52 (5 O) 3.80 -0.65 -0.07", "O 131 (In2GaZn) 3.87 -0.15 0.03", "Zn 67 (4 O) 3.94 -0.22 -0.10"]}, "initial-state_shifts_in_r²SCAN_of_the_cell's_89_O": {"mean_change_from_the_perfect_film_of_the_15_within_4_Å_eV": -0.15, "greatest_eV": {"here": 0.83, "at_the_same_sites_in_the_perfect_film": 0.89}, "number_over_+0.8_eV": {"here": 1, "at_the_same_sites_in_the_perfect_film": 1}}, "rough_addition_to_the_shifts_beside_the_defect_if_it_were_alone,_with_no_background_or_free_carriers,_as_a_point_charge_in_the_film's_calculated_static_permittivity_eV": -0.18, "mean_seconds_for_one_hole_on_16_vCPUs,_with_the_last_two_starting_from_r²SCAN's_orbitals": {"the start in PBEsol": 181, "r²SCAN": 304, "LAK": 389, "HSE06": 2067}, "run_times": ["r²SCAN ground state, with core levels and field gradients, in VASP, 2 runs (162 atoms): 465 to 467 s each on 16 vCPUs (Intel Xeon).", "single points with a core hole in r²SCAN, then LAK, then HSE06, in VASP, 3 runs (162 atoms): 2,398 to 3,819 s each on 16 vCPUs (AMD EPYC, Intel Xeon).", "LAK ground state, with core levels and field gradients, in VASP (162 atoms): 498 s on 16 vCPUs (AMD EPYC).", "HSE06 ground state, with core levels and field gradients, in VASP (162 atoms): 2,154 s on 16 vCPUs (AMD EPYC)."]}